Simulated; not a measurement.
{"property": "migration barrier of a dopant or an impurity", "host": "BN", "host_structure": "zinc-blende", "guest": "In", "defect": "interstitial In", "charge": 1, "unpaired_electrons": 0, "choice_of_charge": "A rough first look in r²SCAN tried the charges +3 and +1. This one was taken as the lowest of those over part of the gap. It needn't be the stable one at a given Fermi level.", "definition": "The highest point of the lowest path that was found on which the guest can travel without end in at least one direction, counted from the defect's lowest form (a form is a relaxed local minimum), at a fixed charge and spin. As for diffusion in equilibrium, the path needn't pass through that form, though a guest that starts there has to get out of it first. The guest may take a host atom's site while that atom stays beside it (within 3.3 Å for the lowest form, unless the path has a lower one, and about 4.7 Å on the way, or 0.3 Å more in the larger cell). It leaves out the energy to form the defect, and any trapping at others.", "method": "Plane-wave PAW DFT in our DFT code, on the host's r²SCAN lattice, with the supercell fixed and all atoms free. Forms were relaxed from many starts and joined by climbing-image elastic bands, in r²SCAN at 420 eV, in 128 sites with one mean-value k-point. The search then went on from its low forms and hops in 432 sites with the Γ point. In all it took 186 relaxations and 146 bands in r²SCAN. r²SCAN's barrier is from single points on the deciding structures, at 520 eV with one mean-value k-point. HSE06's adds to each of those the change from r²SCAN to HSE06 in the 128-site cell, where both relaxed the forms and the bands. HSE06 had no search of its own. The barrier has no spin polarisation. Single points at 420 eV, with the searches' k-points, then tested the lowest form and the highest saddle against r²SCAN's triplet and, if that lay under 2.5 eV above, against a start with opposite spins. Warnings about magnetism can come from those. A charged cell has a uniform background, and no correction, which would nearly cancel in a barrier. There is no zero-point, thermal, spin–orbit or added dispersion term.", "known_errors": "Against measured barriers of interstitials, r²SCAN missed 13 in covalent semiconductors, mostly silicon, by 0.11 eV on average (at worst 0.75 too low); 5 of H, Li and He in TiO₂, SnO₂ and In₂O₃ by 0.42 eV on average (at worst 1.15 too low); and 10 loosely measured ones, most in nitrides, by 0.43 eV on average (at worst 1.15 too low). HSE06 did about as well. None was of a halogen or in HfO₂, ZrO₂ or Al₂O₃, and a measured barrier can include trapping or be along a harder direction. The search can miss a lower form or path. A second one, with other random starts and twice the effort, moved 3 of 97 barriers by over 0.1 eV. VASP, on the same structures, came within 0.02 eV of 18 r²SCAN barriers of closed-shell defects in hosts with a gap, on average, and 0.11 at worst.", "migration_barrier_eV": {"r2SCAN": 6.35, "HSE06": 6.42}, "r2SCAN_barrier_is_for_travel": "in all three dimensions", "directions": {"about": "These are r²SCAN's as relaxed, and those by extent count from form A. Directions and planes are in the conventional cell, and stand for their equivalents, which together may span more dimensions than one path does. All but the lowest had a lighter search, and so are upper bounds.", "r2SCAN_barriers_by_extent_of_travel_eV": {"in all three dimensions": 6.34}, "if_it_never_rests_on_a_host_site": {"r2SCAN_barrier_eV": 0.76, "from_a_form_whose_r2SCAN_energy_is_eV": 7.2, "which_is": "In between the sites. Nearest to the guest are 3 N at 1.92 Å, 3 B at 1.99 Å and 1 N at 2.21 Å."}}, "path": {"about": "Structures and energies here are r²SCAN's as relaxed, before the final single points, and energies count from form A. A letter stands for all of a form's copies by symmetry, and a hop may be taken either way. Up to five of the lowest forms are listed, with those on the path. Other atoms than those named may lie well off their sites.", "forms": {"A": {"r2SCAN_energy_eV": 0.0, "is": "In on a site of B, with a displaced B atom 2.8 Å from it. Nearest to the guest are 4 N at 1.93 to 1.94 Å."}, "B": {"r2SCAN_energy_eV": 1.52, "is": "In on a site of B, with a displaced B atom 3.1 Å from it. Nearest to the guest are 4 N at 1.90 to 1.96 Å and 1 B at 2.32 Å."}, "C": {"r2SCAN_energy_eV": 1.61, "is": "In on a site of B, with a displaced B atom 2.8 Å from it. Nearest to the guest are 4 N at 1.92 to 1.93 Å."}, "D": {"r2SCAN_energy_eV": 1.66, "is": "In on a site of B, with a displaced B atom 2.4 Å from it. Nearest to the guest are 4 N at 1.92 to 1.93 Å."}, "E": {"r2SCAN_energy_eV": 2.05, "is": "In on a site of B, with a displaced B atom 2.1 Å from it. Nearest to the guest are 4 N at 1.88 to 2.03 Å and 1 B at 2.12 Å."}, "F": {"r2SCAN_energy_eV": 4.31, "is": "In 0.4 Å from a site of B, with a displaced B atom 2.2 Å from it. Nearest to the guest are 3 N at 1.87 to 1.93 Å, 1 N at 2.19 Å and 1 B at 2.23 Å."}}, "hops": [{"hop": 1, "between": ["F", "A"], "largest_moves": "B by 2.4 Å, In by 2.3 Å and B by 1.9 Å", "r2SCAN_energies_along_it_eV": [4.31, 4.61, 6.34, 4.78, 4.02, 2.83, 2.46, 2.06, 0.0], "is_the_highest": true}, {"hop": 2, "between": ["F", "C"], "largest_moves": "B by 1.3 Å and In by 0.4 Å", "r2SCAN_energies_along_it_eV": [4.31, 4.46, 2.66, 1.92, 1.61]}, {"hop": 3, "between": ["D", "C"], "largest_moves": "B by 0.9 Å", "r2SCAN_energies_along_it_eV": [1.66, 1.71, 1.76, 1.67, 1.61]}, {"hop": 4, "between": ["A", "D"], "largest_moves": "B by 0.8 Å and B by 0.7 Å", "r2SCAN_energies_along_it_eV": [0.0, 0.36, 1.3, 1.71, 1.66]}], "a_sequence_of_hops_that_repeats": [1, 2, 3, 4], "at_the_highest_saddle": "Nearest to the guest are 5 N at 1.90 to 2.23 Å and 4 B at 2.10 to 2.26 Å."}, "r2SCAN_as_relaxed_by_sites_in_the_supercell_eV": {"128": 6.4, "432": 6.34, "128, for the larger cell's form and saddle": 6.38}, "structures": {"about": "The cells are the host's r²SCAN ones. The atoms are those within 4.5 Å of the guest, in Å from it, as r²SCAN relaxed them. The saddle needn't lie beside the lowest form.", "space_group": "F-43m (216)", "conventional_cell_ang": [[3.61, 0.0, 0.0], [0.0, 3.61, 0.0], [0.0, 0.0, 3.61]], "supercell_ang": [[0.0, 10.829, 10.829], [10.829, 0.0, 10.829], [10.829, 10.829, 0.0]], "lowest_form": ["In 0.00 0.00 0.00", "N -1.02 1.14 1.17", "N 1.17 1.14 -1.02", "N 1.14 -1.07 1.14", "N -1.00 -1.33 -1.00", "B -1.75 0.73 -1.75", "B -1.78 0.06 1.94", "B 1.94 0.06 -1.78", "B 0.09 -1.96 -1.80", "B -1.80 -1.96 0.09", "B 0.10 -1.85 1.93", "B 1.93 -1.85 0.10", "B -1.78 2.01 0.19", "B 0.19 2.01 -1.78", "B 1.94 1.89 0.05", "B 0.05 1.89 1.94", "B 1.92 -0.01 1.92", "B -1.89 -0.71 -1.89", "N 0.96 -0.89 -2.63", "N -2.63 -0.89 0.96", "N -2.65 1.14 -0.72", "N -0.72 1.14 -2.65", "N -0.80 2.81 -0.80", "N -0.83 -0.88 2.78", "N 2.78 -0.88 -0.83", "N 1.00 -2.74 -0.83", "N -0.83 -2.74 1.00", "N 0.98 2.75 0.98", "N 0.97 0.92 2.78", "N 2.78 0.92 0.97", "B -3.53 0.03 0.09", "B 0.09 0.03 -3.53", "B 0.08 -3.63 0.08", "B 0.09 3.68 0.09", "B 0.08 0.02 3.69", "B 3.69 0.02 0.07", "N -2.71 -2.81 -0.82", "N -0.82 -2.81 -2.71", "N -2.68 0.93 2.83", "N 2.83 0.93 -2.68", "N -2.68 2.84 1.03", "N 1.03 2.84 -2.68", "N 2.82 -2.74 0.98", "N 0.98 -2.74 2.82", "N -0.83 2.78 2.83", "N 2.83 2.78 -0.83", "N 2.82 -0.89 2.82", "N -2.79 -1.17 -2.79", "B -3.54 -1.80 1.88", "B 1.88 -1.80 -3.54", "B -3.58 1.91 -1.73", "B -1.73 1.91 -3.58", "B -1.72 3.68 -1.72", "B -1.75 -3.67 -1.75", "B -3.56 1.85 1.91", "B 1.91 1.85 -3.56", "B 1.90 -3.63 -1.74", "B -1.74 -3.63 1.90", "B -1.73 -1.79 3.69", "B 3.69 -1.79 -1.73", "B -1.74 -1.93 -3.64", "B -3.64 -1.93 -1.74", "B -1.74 1.84 3.71", "B 3.71 1.84 -1.74", "B 1.89 -3.62 1.89"], "highest_saddle": ["In 0.00 0.00 0.00", "N 0.52 -1.82 0.13", "N -1.75 0.74 0.17", "N 0.13 0.68 1.93", "B -0.79 1.62 1.09", "N 0.35 0.61 -2.03", "B -0.23 -0.80 -2.02", "B 1.29 1.52 -0.98", "N 2.17 0.50 -0.10", "B 1.70 -1.34 0.65", "N 0.28 2.37 -0.01", "B 0.80 -1.90 -1.34", "B -0.60 -2.34 0.97", "N -1.50 -1.27 1.80", "B -2.49 -0.33 0.94", "N -1.59 -1.31 -1.95", "B -0.64 -0.34 2.74", "B -2.48 1.49 -0.89", "N 2.14 -1.25 -1.90", "B 1.35 -0.31 -2.84", "N 2.19 -1.39 1.92", "B 3.06 -0.38 -0.97", "B -0.64 1.50 -2.79", "B 1.16 1.45 2.71", "N -1.52 2.35 -1.82", "B -2.41 -2.17 -0.90", "B 2.99 1.41 0.90", "B -0.63 3.26 -0.92", "N -1.52 -3.10 0.00", "N -1.61 2.47 1.90", "N -3.32 -1.26 0.00", "B 1.20 3.25 0.91", "N 2.08 2.32 1.79", "N 2.12 2.37 -1.85", "N 0.30 -3.17 1.90", "N 0.23 -3.16 -1.92", "B -2.47 -0.35 -2.76", "B -0.70 -2.34 -2.81", "B 1.19 -2.24 2.78", "N -3.33 0.55 -1.81", "N 0.29 -1.27 3.62", "N 0.26 -1.24 -3.66", "N -3.37 0.54 1.86", "N 2.29 -3.19 0.13", "B -2.47 1.46 2.76", "N -1.54 0.56 -3.65", "N -1.56 0.54 3.65", "B 3.18 -2.35 0.93", "B 3.02 -0.37 2.73", "N -3.37 2.39 0.00", "N 3.94 -1.30 -0.01", "B -0.61 -4.01 -0.91", "N 2.08 0.53 3.60", "B -2.47 3.30 0.92", "B -2.42 -2.18 2.71", "B 1.26 -4.01 0.94", "N 2.15 0.57 -3.69", "N 3.89 0.51 1.80", "B -4.23 -0.36 -0.91", "B -0.63 3.29 2.76", "B 3.04 1.45 -2.75", "N 0.28 2.37 3.64", "N 0.29 2.37 -3.66", "N 3.93 0.53 -1.84", "N -1.53 4.15 0.00", "B 1.19 3.27 -2.74"]}, "warnings_in_any_run_including_those_set_aside": {"cutoff_below_recommended": "The cutoff of 420 eV is below the recommended 500 eV.", "barrier_in_doubt": "The path is highest at an end point, so it has no barrier, to the accuracy of force_tolerance.", "neb_end_point": "The last end point is at least 6.892 eV higher than another geometry on the same side of the energy maximum, so the barrier from this end point is underestimated.", "lost_moment": "An atom or the cell lost its initial magnetic moment."}, "run_times": ["a first look at one charge, with several r²SCAN relaxations side by side, in our DFT code (129 atoms): 106 s on 16 vCPUs (AMD EPYC).", "a stretch of the search, which is many r²SCAN relaxations and elastic bands, in our DFT code, 4 runs (129 to 433 atoms): 2,927 to 8,640 s each on 16 vCPUs (AMD EPYC).", "r²SCAN single point, in our DFT code, 2 runs (129 atoms): 15 s each on 16 vCPUs (AMD EPYC).", "r²SCAN single point, at the higher cutoff and on the finer mesh, in our DFT code, 2 runs (433 atoms): 64 to 67 s each on 16 vCPUs (AMD EPYC).", "relaxations in r²SCAN and then in HSE06, in our DFT code (129 atoms): 62 s on 16 vCPUs (AMD EPYC).", "elastic bands in r²SCAN and then in HSE06, with their ends' relaxations, in our DFT code (129 atoms): 710 s on 16 vCPUs (AMD EPYC).", "HSE06 single point, in our DFT code (129 atoms): 36 s on 16 vCPUs (AMD EPYC).", "r²SCAN single points that test a closed shell against spin-polarised states, in our DFT code (433 atoms): 149 s on 16 vCPUs (AMD EPYC).", "r²SCAN and HSE06 single points that test a closed shell against spin-polarised states, in our DFT code, 2 runs (129 atoms): 109 to 132 s each on 16 vCPUs (AMD EPYC)."]}